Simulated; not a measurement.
{"fragment": "Hf(N(CH3)2)", "formula": "HfC2H6N", "face": "HfSi(210)", "about": "Part of a network of reactions for the thermal atomic layer deposition of HfSi on itself. The slab was cut from the crystal at rev-vdW-DF2's lattice (a = 6.878, b = 3.778, c = 5.234 Å), and is 6.0 Å thick, with its lowest 42% of atoms held and Si outermost. In rev-vdW-DF2 it had the lowest surface energy of 39 endings of 9 low-index faces that aren't polar, each in its smallest cell, at chemical potentials midway between those of the film's equilibria with its two neighbouring solids. In rev-vdW-DF2's tests of this slab with Cl, CO and an adatom, a finer k-mesh than the energies' moved an energy of adsorption by up to 0.004 eV (0.2%), a wider cell (where the site was the same) by 0.009 eV (0.5%), and more held layers by 0.07 eV (4.1%), where the percentages are of those energies' mean size.", "method": "Plane-wave PAW DFT. rev-vdW-DF2 made the structures and vibrations, from starts that learned potentials proposed, and r²SCAN+rVV10, optB88-vdW and RPBE are single points on those structures. optB88-vdW is close kin to rev-vdW-DF2, so their agreement shows little, and RPBE has no dispersion, so it binds large fragments too weakly. A star marks what is adsorbed. Each fragment is alone in its cell on a clean face, where a film that grows is crowded and rough. Energies are electronic, with no zero-point energy unless they say so. The slab is Hf24Si24, with its lowest 20 atoms held, in a cell of 1.07 nm² by 25 Å, with a dipole correction. Its k-mesh is 2×2 shifted for structures and 3×3 for energies, which are extrapolated from a Gaussian smearing of 0.2 eV. Each energy had a search for lower electronic states. rev-vdW-DF2's also tested for a magnet, and the other methods have spin only where it found one. Free molecules and solids were relaxed in rev-vdW-DF2 too, in cells and meshes of their own, and each method has one cutoff for them and the slab. Atoms count as bonded within 1.22 times the sum of their covalent radii plus 0.1 Å, and hollows of different stacking aren't told apart. Wavenumbers are with the slab held still, so by the reduced mass the stretch of a bond to one of its atoms is too low, by up to about half where that atom is much the lighter.", "search": "The learned potential PET-MAD relaxed 112 starts, which were made by docking it at random sites. It then tried 64 changes to the lowest. Another learned potential relaxed 144 more starts. DFT relaxed 5 of the proposed structures.", "known_errors": ["Against 9 binding energies of H, O and small molecules on Ru, Rh and Ir, derived from measurements, the mean absolute error was 0.33 eV (29% of the mean size) in rev-vdW-DF2, 0.49 (43%) in r²SCAN+rVV10, 0.33 (29%) in optB88-vdW and 0.29 (25%) in RPBE. In rev-vdW-DF2, all of them were too strong. RPBE's error is mostly that of NH₃ and two alkanes, which it binds too weakly or not at all. In rev-vdW-DF2, 7 differences between them of over 0.2 eV (0.61 on average) were 25% off, and 100% had the right sign. So rev-vdW-DF2 missed our pass mark (0.2 eV and 25%, with differences under 50% off and 85% right in sign). Trends between faces are barely tested. No measured case had a halogen, a precursor or a large ligand, or was on Mo or a compound.", "In all 26 whole reactions that were checked against tabulated enthalpies (of metal halides, carbonyls and RuO₄), all four methods put the way from the gaseous precursor to the film too far uphill, by a mean 1.6 to 1.9 eV a molecule (47% to 57% of the mean size). Their spread doesn't show this error, and how it's shared among the steps is unknown.", "A random 75 early fragments were searched again, about three times as hard and from another seed. In rev-vdW-DF2 that found a state over 0.1 eV lower (3% of a mean formation energy) in 6 of them, by at most 0.8 eV. The larger ones among them had had about 50 to 65 starts on PET-MAD, where later ones have 112."], "formation_energy_eV": {"reaction": "Hf(solid) + 2 CH4(g) + NH3(g) → Hf(N(CH3)2)* + 2.5 H2(g)", "rev-vdW-DF2": 1.38, "r²SCAN+rVV10": 1.63, "optB88-vdW": 1.35, "RPBE": 2.58, "range": "1.23 eV, 71% of their mean size (0.28 eV without RPBE)", "signs": "agree"}, "in_rev-vdW-DF2": {"bonded": "Hf to 3 Hf and 2 Si; N to 1 Hf", "bonds_to_the_slab_Å": {"Hf1–Si(s)": [2.51, 2.84], "Hf1–Hf(s)": [3.07, 3.11, 3.12], "N6–Hf(s)": [2.3]}, "own_bonds_Å": {"Hf1–C2": 2.72, "C2–H3": 1.14, "Hf1–N6": 2.2, "C2–N6": 1.46, "Hf1–C7": 2.66, "N6–C7": 1.46, "Hf1–H9": 2.3, "C7–H9": 1.15}, "bader_charge_e": 0.31, "bader_charges_e": {"Hf1": 0.96, "C2": 0.27, "N6": -1.17, "C7": 0.27}, "work_function_eV": {"clean": 4.4, "with_it": 3.28}, "d_band_centre_of_the_bonded_atoms_when_clean_eV": 1.4, "largest_move_of_a_slab_atom_Å": 0.39, "wavenumbers_cm-1": "61 81 90 139 157 174 202 209 260 276 418 523 896 997 1056 1111 1115 1157 1361 1379 1386 1411 1454 1479 2466 2552 2932 2939 3018 3029", "poses_and_their_eV_above_it_on_the_structures_mesh": [["Hf to 3 Hf and 2 Si; N to 1 Hf", 0.0], ["Hf to 3 Hf and 2 Si; N to 1 Hf", 0.04], ["Hf to 3 Hf and 2 Si; N to 1 Hf", 0.05], ["Hf to 4 Hf and 2 Si; N to 1 Hf", 0.17], ["Hf to 3 Hf and 2 Si", 0.21]], "structure_Å": "Hf1 0.00 0.00 1.37; C2 -2.02 1.18 2.75; H3 -1.73 0.11 3.00; H4 -2.95 1.14 2.19; H5 -2.18 1.66 3.74; N6 -0.97 1.87 1.99; C7 0.14 2.18 2.89; H8 0.83 2.90 2.44; H9 0.77 1.26 3.14; H10 -0.22 2.52 3.87; Si(s) -0.52 -0.04 -1.09; Hf(s) 1.90 1.14 -0.82; Hf(s) -1.03 2.46 -0.23; Hf(s) 1.31 -2.08 -0.46; Si(s) -1.38 -2.13 0.11"}, "run_times": ["a search for a fragment's poses with the learned potential PET-MAD (58 atoms): 534 s on 16 vCPUs (AMD EPYC).", "relaxations with a learned potential, and not DFT (58 atoms): 13 s on one shared H100.", "rev-vdW-DF2 relaxation of a slab, 6 runs (48 to 58 atoms): 69 to 483 s each on 16 vCPUs (AMD EPYC, Intel Xeon).", "rev-vdW-DF2 single point on a slab, with a search for lower electronic states, 3 runs (48 to 58 atoms): 46 to 274 s each on 16 vCPUs (AMD EPYC).", "r²SCAN+rVV10 single point on a slab, with a search for lower electronic states, 2 runs (48 to 58 atoms): 94 to 460 s each on 16 vCPUs (AMD EPYC, Intel Xeon).", "optB88-vdW single point on a slab, with a search for lower electronic states, 2 runs (48 to 58 atoms): 55 to 90 s each on 16 vCPUs (Intel Xeon).", "RPBE single point on a slab, with a search for lower electronic states, 2 runs (48 to 58 atoms): 33 to 36 s each on 16 vCPUs (AMD EPYC).", "rev-vdW-DF2 force constants of an adsorbate by finite differences in the DFT code, 2 runs (58 atoms): 293 to 1,052 s each on 16 vCPUs (AMD EPYC, Intel Xeon)."]}